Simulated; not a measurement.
{"formula": "Fe2PdBr8", "space_group": "C2/m", "property": "electric field gradients and quadrupole couplings", "method": {"name": "r²SCAN+U+rVV10 (U = 2.5 eV on Fe)", "program": "dft", "known_error": "In our tests on 74 crystals, none a known magnet or with a U, 83 quadrupole couplings lay typically 10% from the measured ones, but small ones can be far off, and in four salts with nearly degenerate d orbitals Fe's Mössbauer splittings were mostly 1.6 to 3 times too large."}, "notes": ["The gradients are for atoms at rest. Vzz is the tensor's principal value of largest size. A coupling is the size of eQVzz/h, for the isotope's tabulated quadrupole moment Q (Stone, IAEA, INDC(NDS)-0833, 2021). A site's number counts its element's sites in the structure's order.", "The gradients are those of the magnetic state, whose order, uneven filling of the orbitals or slight distortion can give a site a gradient or an asymmetry that the structure's symmetry forbids. Where it makes a site's atoms differ, the largest is given. An NQR line leaves out the hyperfine field of that order, which would split it.", "The remaining notes are on the crystal's structure and ground state.", "In our tests on five chlorides and bromides, the gap in r²SCAN with a U was up to 1.5 eV too narrow.", "r²SCAN+U+rVV10 can choose the wrong magnetic order, or give one to a crystal that really has none."], "caution": "The crystal's structure or ground state is in some doubt; see the notes after the results.", "values": {"sites": {"Fe": {"Vzz_1e21_V_per_m2": 6.64, "asymmetry": 0.72}, "Pd": {"Vzz_1e21_V_per_m2": null}, "Br1": {"Vzz_1e21_V_per_m2": 22.6, "asymmetry": 0.0, "Vzz_axis": "towards a neighbouring Fe", "isotope": "79Br", "quadrupole_coupling_size_MHz": 169, "highest_NQR_line_MHz": 84.5}, "Br2": {"Vzz_1e21_V_per_m2": 20.3, "asymmetry": 0.08, "Vzz_axis": "towards a neighbouring Fe", "isotope": "79Br", "quadrupole_coupling_size_MHz": 151, "highest_NQR_line_MHz": 75.8}, "Br3": {"Vzz_1e21_V_per_m2": -32.5, "asymmetry": 0.76, "Vzz_axis": "at 89° to its shortest bond (to Fe)", "isotope": "79Br", "quadrupole_coupling_size_MHz": 242, "highest_NQR_line_MHz": 132}}}, "structure": {"cell": {"a": 12.545, "b": 7.699, "c": 7.008, "beta": 94.34}, "sites": [["Fe", "4i", 0.2051, 0, 0.3345], ["Pd", "2a", 0, 0, 0], ["Br", "4i", 0.1573, 0, 0.6469], ["Br", "4i", 0.3863, 0, 0.3158], ["Br", "8j", 0.1164, 0.2298, 0.1468]], "relaxed_in": "r²SCAN+U+rVV10 (U = 2.5 eV on Fe)", "starting_structure": "a calculated one from the Alexandria database"}, "ground_state": {"method": "r²SCAN+U+rVV10", "program": "dft", "energy_above_hull_meV_per_atom": 67, "magnetic_order": "antiferromagnetic"}, "notes_on_the_results": {"notes": ["In 10²¹ V/m², Vzz comes out as −24.6 (asymmetry 0.01) at Pd. That isn't given as a value, since it's what is left of large parts that cancel, on which our codes have disagreed.", "By Löwdin's projections, Br1's p orbital along the axis of Vzz holds 1.70 electrons, and the two across it 1.89 each on average; Br2's p orbital along the axis of Vzz holds 1.69 electrons, and the two across it 1.88 each on average; Br3's p orbital along the axis of Vzz holds 1.94 electrons, and the two across it 1.68 each on average. These counts move charge from anions to cations, so they compare only between sites with like neighbours, and to about 0.03 electron. In our tests such counts followed large changes of a gradient, but not always those of about 10%.", "The remaining notes are on the crystal's structure and ground state.", "The crystal's relaxation moved far from the starting structure."]}, "run_times": {"this_property": ["r²SCAN+U+rVV10 single point with electric field gradients (22 atoms, 72 k-points, spin-polarised): 2.1 min on 16 vCPUs (Intel Xeon).", "r²SCAN+U+rVV10 single point (22 atoms, 72 k-points, spin-polarised): 2.3 min on 16 vCPUs (Intel Xeon).", "Together these used 71 vCPU-minutes."]}}